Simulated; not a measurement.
{"formula": "Fe2C2N3H3F5", "space_group": "C2/c", "property": "band gap", "method": {"name": "HSE06, without phonons or spin–orbit coupling", "program": "dft", "known_error": "In our tests on 44 magnetic insulators of 3d metals, HSE06 missed the measured gap, mostly an edge of absorption, by 0.7 eV on average, and was usually too wide."}, "notes": ["HSE06 can hold up moments and open a false gap in a compound that is really a metal, as many with one d electron or a mixed valence are.", "Coordinates of k are in the reciprocal axes of the conventional cell.", "The remaining notes are on the crystal's structure and ground state.", "Without a U, r²SCAN can turn an insulating oxide or halide with moments into a metal.", "r²SCAN can give a metal moments that are too large, or that the real one lacks, and can choose the wrong order."], "structure": {"cell": {"a": 11.699, "b": 9.462, "c": 7.479, "beta": 129.09}, "sites": [["Fe", "4a", 0, 0, 0], ["Fe", "4c", 0.25, 0.25, 0], ["C", "8f", 0.1177, 0.4552, 0.3818], ["N", "4e", 0, 0.3695, 0.25], ["N", "8f", 0.0755, 0.4122, 0.8345], ["H", "4e", 0, 0.2613, 0.25], ["H", "8f", 0.2294, 0.4193, 0.5071], ["F", "4e", 0, 0.076, 0.25], ["F", "8f", 0.1503, 0.139, 0.7091], ["F", "8f", 0.1522, 0.1386, 0.0878]], "relaxed_in": "r²SCAN", "starting_structure": "a measured one from the Crystallography Open Database"}, "values": {"band_gap_eV": 0.51, "gap_type": "direct", "valence_top_at": "zone-boundary point k = (0.5, 0.5, −0.5)", "conduction_bottom_at": "zone-boundary point k = (0.5, 0.5, −0.5)", "least_direct_gap_eV": 0.51}, "ground_state": {"method": "r²SCAN", "program": "dft", "energy_above_hull_meV_per_atom": 98, "band_gap_eV": 0.0, "magnetic_order": "antiferromagnetic"}, "notes_on_the_results": {"notes": ["The structure was relaxed as a metal's, since r²SCAN leaves it no gap.", "The remaining notes are on the crystal's structure and ground state.", "The crystal's relaxation began in space group Imma with 30 atoms in the primitive cell, and didn't keep that symmetry.", "The ground state's Fermi level lies about 0.3 eV above a gap of about 1.5 eV, with 2 electrons between them for every 30 atoms."]}, "run_times": {"this_property": ["HSE06 single point with band energies, 2 runs (30 atoms, 45 k-points, spin-polarised): 2.4 min (bands at 6 k-points) and 2.8 min (bands at 7 k-points) on 16 vCPUs (AMD EPYC).", "PBEsol+U single point, 2 runs (30 atoms, 2×2×2 k-mesh, spin-polarised): 18 to 20 s each on 4 vCPUs (AMD EPYC).", "PBEsol+U search for the lowest filling of the orbitals (30 atoms, 2×2×2 k-mesh, spin-polarised, light settings): 4.2 min on 4 vCPUs (AMD EPYC).", "HSE06 single point with band energies (30 atoms, 45 k-points, bands at 8 k-points, spin-polarised): 26 min on 16 vCPUs (AMD EPYC).", "Together these used 8.6 vCPU-hours."]}}